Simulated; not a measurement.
{"formula": "ScTiP", "space_group": "P4/nmm", "property": "a calculation that gave no result", "of": {"calculation": "magnetocrystalline anisotropy", "settings": {"functional": "r2SCAN", "self-consistent": false}}, "method": {"name": "magnetocrystalline anisotropy, for the crystal as relaxed in r²SCAN", "program": "dft"}, "caution": "The crystal's structure or ground state is in some doubt; see the notes after the results.", "structure": {"origin_choice": 2, "cell": {"a": 3.748, "c": 7.101}, "sites": [["Sc", "2c", 0.25, 0.25, 0.3568], ["Ti", "2a", 0.75, 0.25, 0], ["P", "2c", 0.25, 0.25, 0.7441]], "relaxed_in": "r²SCAN", "starting_structure": "a calculated one from the Alexandria database"}, "ground_state": {"method": "r²SCAN", "program": "dft", "energy_above_hull_meV_per_atom": 0, "magnetic_order": "ferromagnetic", "kind_of_order_is_decided_in_this_method": false}, "notes_on_the_results": {"notes": ["The anisotropy is not settled, since the spins' response to spin–orbit coupling could not be solved.", "The remaining notes are on the crystal's structure and ground state.", "The magnetic order is undecided, since the lowest states are too close to rank with confidence. DFT often gives a metal weak moments that the real one lacks, so this one's may not be real."]}, "run_times": {"this_calculation": ["r²SCAN single point with force-theorem magnetic anisotropy, stopped by an error (6 atoms, 432 k-points, spin-polarised): 16 s on 16 vCPUs (AMD EPYC)."]}}